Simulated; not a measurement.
{"formula": "BiCuO3", "space_group": "Pnma", "property": "band gap under pressure", "method": {"name": "r²SCAN, from cells of slightly less and more volume with the shape and atoms relaxed, at 0 K", "program": "dft", "known_error": "In our tests of r²SCAN on nine mostly stiff crystals without moments, the gap's dE/d ln V was on average 1.0 eV from the measured one and its dE/dP 7 meV per GPa, though a soft crystal's error per GPa can be many times that."}, "notes": ["The slopes leave out spin–orbit coupling, which can change them.", "The remaining notes are on the crystal's structure and ground state.", "r²SCAN binds monovalent Cu in oxides too weakly against divalent Cu and the metal, by about 0.1 eV for each Cu atom in our test against measurement. So it makes Cu₂O unstable against CuO and Cu, though the real one is stable.", "r²SCAN puts Cu's and Ag's filled d levels too high, so such a compound's gap is typically 0.8 to 1.5 eV too narrow, and can close."], "caution": "Some of these results are doubtful; see the notes after them.", "values": {"gap_slope_with_pressure_meV_per_GPa": -3.9, "gap_slope_with_log_volume_eV": 0.17, "least_direct_gap_slope_with_log_volume_eV": 0.52, "hydrostatic_bulk_modulus_GPa": 42.8}, "structure": {"cell": {"a": 8.892, "b": 6.124, "c": 5.299}, "sites": [["Bi", "4c", 0.1832, 0.25, 0.5123], ["Cu", "4a", 0, 0, 0], ["O", "4c", 0.4266, 0.25, 0.6507], ["O", "8d", 0.1701, 0.4963, 0.8163]], "relaxed_in": "r²SCAN", "starting_structure": "a calculated one from the Alexandria database"}, "ground_state": {"method": "r²SCAN", "program": "dft", "energy_above_hull_meV_per_atom": 28, "band_gap_eV": 0.81, "band_gap_with_spin_orbit_eV": 0.81, "magnetic_order": "none"}, "notes_on_the_results": {"notes": ["With 2% less and more volume (steps of 0.02 in ln V), and the shape and atoms relaxed, the pressure changes by +0.90 and −0.81 GPa, which is a bulk modulus of 42.8 GPa. Each 1% of volume changes a by 0.30%, b by 0.16% and c by 0.54%.", "The r²SCAN gap changes by −4 meV when squeezed and by +2 meV when stretched, so dE/d ln V is 0.17 eV and dE/dP is −3.9 meV per GPa.", "The least direct gap changes by −13 meV when squeezed and by +8 meV when stretched, so its dE/d ln V is 0.52 eV and its dE/dP is −12.2 meV per GPa. The two sides differ, so that slope is rough.", "A slope of under 1 eV in the volume is within the method's error, so even its sign is unsure.", "The remaining notes are on the crystal's structure and ground state.", "The crystal's relaxation moved far from the starting structure."]}, "run_times": {"this_property": ["r²SCAN relaxation in a fixed cell, 8 runs (20 atoms, 120 k-points): from 12 s (2 steps) to 28 s (5 steps) on 16 vCPUs (AMD EPYC), summing to 2.6 min.", "r²SCAN single point with band energies, 3 runs (20 atoms, 90 k-points): from 9 s to 14 s (both of those: bands at 51 k-points) on 16 vCPUs (AMD EPYC), summing to 33 s.", "Together these used 50 vCPU-minutes."]}}